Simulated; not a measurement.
{"formula": "ZnAsF5", "space_group": "C2/c", "property": "electric field gradients and quadrupole couplings", "method": {"name": "r²SCAN", "program": "dft", "known_error": "In our tests on 74 crystals, 83 quadrupole couplings of various elements lay typically 10% from the measured ones, and within 25% four times in five, though small ones can be far off."}, "notes": ["The gradients are for atoms at rest. Vzz is the tensor's principal value of largest size. A coupling is the size of eQVzz/h, for the isotope's tabulated quadrupole moment Q (Stone, IAEA, INDC(NDS)-0833, 2021). A site's number counts its element's sites in the structure's order.", "The remaining notes are on the crystal's structure and ground state.", "The gap of a halide in r²SCAN is typically 25 to 35% too narrow, by our tests."], "caution": "The crystal's structure or ground state is in some doubt; see the notes after the results.", "values": {"sites": {"Zn": {"Vzz_1e21_V_per_m2": 9.79, "asymmetry": 0.71, "isotope": "67Zn", "quadrupole_coupling_size_MHz": 28.9, "highest_NQR_line_MHz": 8.02}, "As": {"Vzz_1e21_V_per_m2": -22.9, "asymmetry": 0.18, "Vzz_axis": "along b", "isotope": "75As", "quadrupole_coupling_size_MHz": 172, "highest_NQR_line_MHz": 86.5}, "F1": {"Vzz_1e21_V_per_m2": 12.2, "asymmetry": 0.33}, "F2": {"Vzz_1e21_V_per_m2": 17.4, "asymmetry": 0.12}, "F3": {"Vzz_1e21_V_per_m2": 11.7, "asymmetry": 0.51}}}, "structure": {"cell": {"a": 7.144, "b": 7.391, "c": 7.218, "beta": 102.6}, "sites": [["Zn", "4a", 0, 0, 0], ["As", "4e", 0, 0.441, 0.25], ["F", "4e", 0, 0.9152, 0.25], ["F", "8f", 0.1027, 0.2704, 0.1307], ["F", "8f", 0.2216, 0.4242, 0.4632]], "relaxed_in": "r²SCAN", "starting_structure": "a calculated one from the Alexandria database"}, "ground_state": {"method": "r²SCAN", "program": "dft", "energy_above_hull_meV_per_atom": 96, "magnetic_order": "none"}, "notes_on_the_results": {"notes": ["By Löwdin's projections, As's p orbital along the axis of Vzz holds 0.73 electrons, and the two across it 0.48 each on average. These counts move charge from anions to cations, so they compare only between sites with like neighbours, and to about 0.03 electron. In our tests such counts followed large changes of a gradient, but not always those of about 10%.", "The remaining notes are on the crystal's structure and ground state.", "The crystal's relaxation moved far from the starting structure."]}, "run_times": {"this_property": ["r²SCAN single point with electric field gradients (14 atoms, 240 k-points): 7 s on 16 vCPUs (AMD EPYC).", "r²SCAN single point (14 atoms, 240 k-points): 9 s on 16 vCPUs (AMD EPYC).", "Together these used 4.3 vCPU-minutes."]}}